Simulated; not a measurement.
{"formula": "Y4TeS3", "space_group": "P6_3/mmc", "property": "orbital make-up of the electronic states", "method": {"name": "r²SCAN, with Löwdin's projections of the states", "program": "our DFT code", "known_error": "In our tests on 61 crystals, our DFT code and VASP agreed within 0.05 eV on a centre and 1 point on a share nine times in ten, but another choice of orbitals often changes a share by 10 to 60% of itself, and typically moves a centre by 0.1 eV, or by 0.3 for an early metal's d and 0.7 for a metal's p."}, "notes": ["Our DFT code projects the states on free atoms' orbitals, made orthogonal by Löwdin's method, and our own script averages over energy, so counts and shares are approximate.", "A shell's centre is the mean energy of the middle 80% of its filled states, over all its element's atoms, and its marks are the means around their 10% and 90% points. Its count includes its share of the bonds, so a formally empty shell has one too.", "Energies are from the Fermi level, and states are counted down to −17 eV. A shell may have gaps between its marks, so its centre is a mean and needn't be a level. Weight in a distant band can pull a mark far out, and the centre too.", "Densities of states are of both spins, and are converged to about 5%, except beside narrow peaks and in dips. Those at the Fermi level are averaged over about 0.1 eV, so beside a steep edge they take in its tail.", "The rest of the states lies in shells that aren't named, such as most elements' outer s, or in no orbital, as between the atoms. Most metals' empty p shells aren't projected on, so their neighbours' counts and shares take in part of that weight.", "The d shell of Y is wide enough to take in part of the neighbours' states, so its weight in the filled states and at the Fermi level can be too high.", "These states are calculated without spin–orbit coupling, which would split Te 5p."], "values": {"filled_shells": {"Y 4d": {"electrons_per_atom": 2.2, "centre_eV": null, "lower_mark_eV": null, "upper_mark_eV": -0.4}, "Te 5s": {"electrons_per_atom": 1.6, "centre_eV": -12.45, "lower_mark_eV": -12.9, "upper_mark_eV": -11.8}, "Te 5p": {"electrons_per_atom": 4.5, "centre_eV": -4.06, "lower_mark_eV": -5.5, "upper_mark_eV": -2.6}, "S 3p": {"electrons_per_atom": 4.6, "centre_eV": -5.58, "lower_mark_eV": -6.6, "upper_mark_eV": -4.6}}, "states_at_the_fermi_level_per_eV_per_atom": 0.33, "mean_states_per_eV_per_atom_in_ranges_from_the_fermi_level": {"−1.5 to 0 eV": 0.3, "−0.3 to 0 eV": 0.3, "0 to 0.3 eV": 0.35, "0 to 1.5 eV": 0.58}, "shares_at_the_fermi_level_percent": {"Y 4d": 85, "S 3p": 5, "Te 5p": 2, "the rest": 8}, "states_at_the_fermi_level_per_eV_per_atom_of_its_element": {"Y 4d": 0.57, "Te 5s": 0.006, "Te 5p": 0.045, "S 3p": 0.046}}, "structure": {"cell": {"a": 3.978, "c": 26.832}, "sites": [["Y", "4e", 0, 0, 0.1724], ["Y", "4f", "1/3", "2/3", 0.0617], ["Te", "2c", "1/3", "2/3", 0.25], ["S", "2a", 0, 0, 0], ["S", "4f", "1/3", "2/3", 0.6169]], "relaxed_in": "r²SCAN", "starting_structure": "a calculated one from the Alexandria database"}, "ground_state": {"method": "r²SCAN", "program": "our DFT code", "energy_above_hull_meV_per_atom": 9, "magnetic_order": "none"}, "notes_on_the_results": {"notes": ["Part of Y 4d lies far down, among the s bands, which pull its lower mark down to −10.8 eV, and can pull its centre too, which comes out at −3.76 eV, so neither is given as a value.", "Within 1.5 eV of the Fermi level the density of states, per eV and atom and averaged over about 0.1 eV, is highest (0.84) at the upper end of that range. Within 1.5 eV of the Fermi level it is lowest (0.13) at the lower end of that range."]}, "run_times": {"this_property": ["Our DFT code, r²SCAN single point with density of states (16 atoms, 300 k-points, 1,083-point k-mesh for the density of states): 26 s on 16 vCPUs (AMD EPYC)."]}}